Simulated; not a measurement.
{"formula": "Hf3Ni2Si4", "space_group": "C2/m", "property": "band gap", "method": {"name": "HSE06, without phonons or spin–orbit coupling", "program": "dft", "known_error": "In our tests HSE06 closed several narrow gaps, of up to 0.3 eV, and an optical one of 0.75 eV. A zero can also be false where the real crystal has a lower symmetry."}, "structure": {"cell": {"a": 9.555, "b": 3.907, "c": 7.592, "beta": 109.04}, "sites": [["Hf", "2a", 0, 0, 0], ["Hf", "4i", 0.3702, 0, 0.3068], ["Ni", "4i", 0.3331, 0, 0.6699], ["Si", "4i", 0.0957, 0, 0.4173], ["Si", "4i", 0.28, 0, 0.9314]], "relaxed_in": "r²SCAN", "starting_structure": "a calculated one from the Alexandria database"}, "values": {"band_gap_eV": 0.0}, "ground_state": {"method": "r²SCAN", "program": "dft", "energy_above_hull_meV_per_atom": 26, "band_gap_eV": 0.0, "band_gap_with_spin_orbit_eV": 0.0, "magnetic_order": "none"}, "run_times": {"this_property": ["HSE06 single point with band energies (9 atoms, 144 k-points, bands at 9 k-points): 34 s on 16 vCPUs (AMD EPYC)."]}}